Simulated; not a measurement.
{"property": "adsorption energy", "adsorbate": "SiCl4", "adsorbate_name": "silicon tetrachloride", "adsorbate_formula": "Cl4Si", "surface": "bare Rh(111)", "series": ["Adsorption of the chlorosilanes on bare Rh(111), changing the number of Cl", "Adsorption of the methylchlorosilanes on bare Rh(111), changing the number of Cl", "Adsorption of the compounds SiX4 on bare Rh(111), changing the ligands", "Adsorption of the compounds MCl4 on bare Rh(111), changing the central atom M", "Adsorption of SiCl4 on the close-packed faces of bare metals, changing the metal"], "definition": "The energy of the slab with one adsorbate, less those of the relaxed clean slab and the free adsorbate, so that a negative one means binding. It has no zero-point, thermal or spin–orbit term.", "method": "Plane-wave PAW DFT, with a dipole correction and Gaussian smearing of 0.2 eV, extrapolated to none. r²SCAN+rVV10 relaxed the slabs at a cutoff of 570 eV with a shifted 2×2 mesh, and their energies are single points with a Γ-centred 3×3 mesh. rev-vdW-DF2 and vdW-DF2 each relaxed the lowest structure and its references again, with no search of its own (so a looser form may be lower in it) and with the slab scaled to its own lattice, at 510 eV (570 for vdW-DF2). The free adsorbate is in a box, at Γ with 0.01 eV of smearing. The DFT code's cutoffs are the middle of a smooth edge, and its single points have its search for lower electronic states. The slab's runs have no spin, though r²SCAN+rVV10 would lower the clean one's free energy at this smearing by 0.10 eV by making it magnetic, which is probably an artefact.", "slab": "The slab was cut from the bulk crystal, with 4 atomic layers. The lowest 2 are held at the bulk's places. Its cell has 64 Rh, and one adsorbate on one side, which is 1.01 per nm².", "search": "The learned potential PET-MAD with D3 and another learned potential proposed poses from 208 starts and 48 further moves. DFT took a few steps in 14 trials, and went on to relax 5. The search was for the whole molecule, and didn't look for its reactions, whose products may lie much lower. Starts were put in contact, so a barrier may lie between the gas and a structure here.", "known_errors": "Against 16 measured energies of NH₃ and small organic molecules on Cu, Ag, Au and Pt, r²SCAN+rVV10 failed our check. It missed them by 0.22 eV on average (31% of their mean), always binding too strongly, and changes between like cases by 0.22 eV (42%). The other methods' errors in the energies were 11% in rev-vdW-DF2, 34% in vdW-DF2 and 55% in RPBE (4 cases). None of those adsorbates had Cl or Si. Against the RPA on its own structures, on Cu, Ru, Mo and TiN, r²SCAN+rVV10 bound molecules more strongly by 0.42 eV on average (44%, in 38 cases), and atoms and radicals by 0.45 eV (12%, in 17). rev-vdW-DF2 did so by 21% and 13%. In 70 random cases, two searches that were at least as thorough as this one differed by over 0.05 eV in five (by up to 1.2 eV, or about 50%), and in a sixth only one of them found a minimum with the molecule whole. So a lower structure is missed in a few per cent or more. In 25 cases, 1.3 to 2 times the area moved the energy by 0.02 eV on average (1%), and 0.19 at most. On ten metallic faces two more held layers moved CO's and O's energies by 0.06 eV on average (2%), and by 0.13 at most.", "adsorption_energy_eV": {"r²SCAN+rVV10": -0.77, "rev-vdW-DF2": -0.54, "vdW-DF2": -0.45}, "agreement": "The 3 functionals agree on the sign. They span 0.32 eV, or 42% of r²SCAN+rVV10's value.", "lower_product_from_another_start": {"about": "So in r²SCAN+rVV10 the whole adsorbate is at best metastable. The barrier to this wasn't calculated and may be high, and other products may lie lower.", "binding": "It is split into Cl3Si (bonded to the surface's Rh) and Cl (bonded to the surface's Rh). Within the adsorbate 1 Si–Cl bond opened.", "energy_from_the_same_zero_eV": {"r²SCAN+rVV10": -2.81, "rev-vdW-DF2": -2.44, "vdW-DF2": -1.57}}, "log10_of_the_desorption_rate_per_s": {"about": "Only an estimate, which takes the binding energy for the barrier. Its prefactor of 1e16 per second is assumed, and could be off by two or three powers of ten. Each 0.1 eV of error in the energy is about another, and r²SCAN+rVV10 mostly binds too strongly, so the true rate is probably higher, and may lie outside the range. A reaction may come first.", "150 °C": {"r²SCAN+rVV10": 7, "range_over_the_functionals": [7, 11]}, "300 °C": {"r²SCAN+rVV10": 9, "range_over_the_functionals": [9, 12]}}, "in_r²SCAN+rVV10": {"geometry": {"about": "A bond here is a distance within 0.4 Å of the sum of two covalent radii, or 0.3 Å with H.", "binding": "3 of its Cl are each bonded to 1 Rh of the surface.", "bonds_to_the_surface": {"adsorbate Cl (which had bonds to 1 Si) to surface Rh": {"ang": [2.75, 2.77, 2.78], "bond_index_ICOBI": [0.09, 0.09, 0.09]}}, "height_of_its_lowest_Cl_over_the_outermost_Rh_ang": 2.77, "its_most_changed_bonds_free_and_adsorbed_ang": {"Si–Cl": [[2.022, 2.034], [2.022, 2.033], [2.022, 2.032], [2.022, 2.017]]}, "largest_move_in_the_slab_but_for_H_ang": {"Rh": 0.05}, "shortest_distance_to_its_periodic_images_ang": 7.4}, "parts_of_the_energy_eV": {"straining_the_slab": 0.04, "straining_the_adsorbate": 0.0, "joining_the_two_in_those_shapes": -0.81}, "rVV10's_term_within_the_whole_eV": -0.56, "bader_charges_e": {"net_on_the_adsorbate's_atoms": 0.01, "at_its_closest_bonds_before_and_after": {"adsorbate Cl (which had bonds to 1 Si)": [-0.76, -0.75], "surface Rh": [-0.06, -0.01]}}, "dipole_of_the_free_adsorbate_debye": 0.0, "work_function_clean_and_covered_eV": [5.23, 4.33], "d_band_centre_of_the_clean_site_from_the_fermi_level_eV": {"Rh": -1.91}, "vibrations": {"about": "Harmonic and unscaled. The slab is fixed but for atoms bonded to the adsorbate (unless 6.5 or more times as heavy as their partner), so some modes are partly the slab's. The zero-point change is with all of it fixed. The adsorbed list has only modes with over 12% of their kinetic energy on the adsorbate. Modes against the surface are rough, and those under 100 cm⁻¹ aren't listed.", "free_per_cm": [614, 611, 611, 416, 218, 218, 218, 145, 145], "adsorbed_per_cm": [613, 573, 570, 399, 209, 209, 203, 150, 150, 138, 136], "change_of_zero_point_energy_on_adsorption_eV": 0.01}, "structure": {"about": "In Å, from the slab's nearest atom, with z along the outward normal.", "cell_ang": [[10.714, 0.0, 0.0], [-5.357, 9.279, 0.0], [0.0, 0.0, 27.0]], "adsorbate": ["Si 1.36 0.78 3.43", "Cl 1.36 2.70 2.76", "Cl 1.34 0.77 5.45", "Cl -0.30 -0.17 2.73", "Cl 3.02 -0.17 2.75"], "nearest_atoms_of_the_slab": ["Rh 0.00 0.00 0.00", "Rh 2.72 0.00 0.00", "Rh 1.36 2.35 0.00", "Rh -2.67 0.01 -0.05", "Rh -1.33 -2.32 -0.05", "Rh 5.39 0.01 -0.05", "Rh 4.05 -2.32 -0.05", "Rh 2.70 4.66 -0.05", "Rh 0.01 4.66 -0.05", "Rh -1.34 2.34 -0.05", "Rh 1.36 -2.33 -0.05"]}}, "as_the_other_functionals_relaxed_it": {"rev-vdW-DF2": {"lattice_longer_by_percent": 0.6, "binding": "1 of its Cl is bonded to 1 Rh of the surface.", "bond_from_its_Cl_to_Rh_ang": 2.81}, "vdW-DF2": {"lattice_longer_by_percent": 4.3, "binding": "No atom of it is within bonding distance of the surface, and it has no ordinary hydrogen bond.", "distance_from_its_Cl_to_Rh_ang": 3.48}}, "orbital_levels_from_the_vacuum_eV": {"about": "An empty level within 1.2 eV of the vacuum is left out.", "r²SCAN+rVV10": {"free_adsorbate": {"highest_filled": -8.47, "lowest_empty": -1.39}}}, "runs_below": "They are those on the slab with its adsorbate, and any that ran out of memory. The references' had like inputs, and are left out with their warnings. The first steps were stopped after six on purpose, which the DFT code can call a failure.", "run_times": ["relaxations with a learned potential, and not DFT (69 atoms): 15 s on one shared H100.", "search for poses with the learned potential PET-MAD-S 1.6.0 and D3 (69 atoms): 504 s on 16 vCPUs (AMD EPYC).", "r²SCAN+rVV10 first steps from several poses in the DFT code, 4 runs (69 atoms): 399 to 694 s each on 8 vCPUs (AMD EPYC).", "r²SCAN+rVV10 relaxation, 3 runs (69 atoms): 149 to 349 s each on 8 vCPUs (AMD EPYC).", "r²SCAN+rVV10 forces at displaced structures, for vibrations, in the DFT code (69 atoms): 6,647 s on 8 vCPUs (Intel Xeon).", "r²SCAN+rVV10 single point, 2 runs (69 atoms): 331 to 493 s each on 8 vCPUs (AMD EPYC).", "rev-vdW-DF2 relaxation, 2 runs (69 atoms): 112 to 374 s each on 8 vCPUs (AMD EPYC, Intel Xeon).", "rev-vdW-DF2 single point, 2 runs (69 atoms): 88 to 117 s each on 8 vCPUs (AMD EPYC, Intel Xeon).", "vdW-DF2 relaxation, 2 runs (69 atoms): 219 to 269 s each on 8 vCPUs (AMD EPYC).", "vdW-DF2 single point, 2 runs (69 atoms): 110 to 115 s each on 8 vCPUs (AMD EPYC)."]}